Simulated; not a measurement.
{"step": "Ru(Me-amd)2* + H* → Ru(Me-amd)* + HMe-amd*", "abbreviations": {"HMe-amd": "N,N'-dimethylacetamidine, C4H10N2", "Me-amd": "N,N'-dimethylacetamidinate, C4H9N2"}, "face": "RuAl(100)", "about": "Part of a network of reactions for the thermal atomic layer deposition of RuAl on itself. The slab was cut from the crystal at rev-vdW-DF2's lattice (a = 2.993 Å), and is 8.8 Å thick, with its lowest 57% of atoms held and Al outermost. In rev-vdW-DF2 it had the lowest surface energy of 8 endings of 5 low-index faces that aren't polar, each in its smallest cell, at chemical potentials midway between those of the film's equilibria with its two neighbouring solids. In rev-vdW-DF2's tests of this slab with Cl, CO and an adatom, a finer k-mesh than the energies' moved an energy of adsorption by up to 0.02 eV (0.9%), a wider cell (where the site was the same) by 0.02 eV (0.9%), and more held layers by 0.02 eV (1.2%), where the percentages are of those energies' mean size.", "method": "Plane-wave PAW DFT in our DFT code. rev-vdW-DF2 made the structures and vibrations, from starts that learned potentials proposed, and r²SCAN+rVV10, optB88-vdW and RPBE are single points on those structures. optB88-vdW is close kin to rev-vdW-DF2, so their agreement shows little, and RPBE has no dispersion, so it binds large fragments too weakly. A star marks what is adsorbed. Each fragment is alone in its cell on a clean face, where a film that grows is crowded and rough. Energies are electronic, with no zero-point energy unless they say so. The slab is Al72Ru54, with its lowest 72 atoms held, in a cell of 1.61 nm² by 27.5 Å, with a dipole correction. Its k-mesh is 2×2 shifted for structures and 3×3 for energies, which are extrapolated from a Gaussian smearing of 0.2 eV. Each energy had a search for lower electronic states. rev-vdW-DF2's also tested for a magnet, and the other methods have spin only where it found one. Wavenumbers are with the slab held still, so by the reduced mass the stretch of a bond to one of its atoms is too low, by up to about half where that atom is much the lighter. Reactants and products are each at their lowest found, and apart, from runs that aren't among those timed here. Atoms count as bonded within 1.22 times the sum of their covalent radii plus 0.1 Å, and hollows of different stacking aren't told apart.", "search": "The learned potential PET-MAD began 64 scans, and refined the lowest. Another learned potential climbed from 32 copies of the lowest tops. DFT tried 2 of the lowest paths, and a lower one may exist. Moves between sites and conformers are taken to be faster than the step. One calculator jumped between all these structures, which is the likely cause of any warning on its trajectory's energy.", "known_errors": ["Against 15 barriers of small molecules on Ru, Rh, Ir and NiAl, derived from measurements (three are those of functionals that match molecular beams, one of them RPBE), the mean absolute error was 0.41 eV (46% of the mean size) in rev-vdW-DF2, 0.50 (55%) in r²SCAN+rVV10, 0.35 (39%) in optB88-vdW and 0.16 (18%) in RPBE. On average rev-vdW-DF2 put the 7 from the gas 0.56 eV (77%) too low, the 5 splittings on the surface 0.29 eV (31%) too low and the 3 recombinations 0.28 eV (22%) too high. In rev-vdW-DF2, 29 differences between them of over 0.2 eV (0.87 on average) were 58% off, and 86% had the right sign. So rev-vdW-DF2 missed our pass mark (0.2 eV and 25%, with differences under 50% off and 85% right in sign). RPBE met it. Trends between faces are barely tested. No measured case had a halogen, a precursor or a large ligand, or was on Mo or a silicide.", "In all 26 whole reactions that were checked against tabulated enthalpies (of metal halides, carbonyls and RuO₄), all four methods put the way from the gaseous precursor to the film too far uphill, by a mean 1.6 to 1.9 eV a molecule (47% to 57% of the mean size). Their spread doesn't show this error, and how it's shared among the steps is unknown.", "A random 162 steps were searched again on PET-MAD alone, about three times as hard and from another seed. In rev-vdW-DF2 its top was over 0.1 eV lower (about 14% of a typical barrier) in 24, and that much higher in 11. Only 10 of the lower ones were converged saddles that lead to the products, and those were at most 0.5 eV lower.", "As a test of the program alone, VASP made r²SCAN+rVV10 single points on the same structures for 1099 steps of smaller fragments without spin. Its barriers differed from our DFT code's by a mean 0.004 eV (0.6% of their mean size), and by at most 0.03."], "outcome": "On the lowest proposed path DFT couldn't converge this step's saddle, so the barrier is only an estimate, which may be too high or too low. The top is no stationary point: DFT relaxed it with its reacting coordinates held where PET-MAD's path was highest, and with springs on any other bond within the adsorbate that was about to part. Its distances from the slab were held too, as a first relaxation slid away from that point or was otherwise unsound. ", "reaction_energy_eV": {"rev-vdW-DF2": 0.66, "r²SCAN+rVV10": 0.76, "optB88-vdW": 0.6, "RPBE": 0.44, "range": "0.32 eV, 52% of their mean size (0.16 eV without RPBE)", "signs": "agree"}, "in_rev-vdW-DF2": {"apart": {"Ru(Me-amd)2*": "Ru to 4 Al; N to 1 Al (×4)", "H*": "H to 1 Al", "Ru(Me-amd)*": "Ru to 4 Al and 1 Ru; N to 1 Al (×2)", "HMe-amd*": "N to 2 Al; C to 1 Al; N to 1 Al"}, "at_the_top": {"bonds_to_the_slab_Å": {"Ru1–Al(s)": [2.45, 2.49, 2.51, 2.7], "Ru1–Ru(s)": [2.94], "N6–Al(s)": [2.06], "N12–Al(s)": [2.04], "N21–Al(s)": [2.04], "N27–Al(s)": [2.16, 2.22], "H32–Ru(s)": [1.61], "H32–Al(s)": [2.02]}, "own_bonds_Å": {"Ru1–N6": 2.39, "C2–N6": 1.46, "Ru1–C7": 2.14, "N6–C7": 1.39, "C7–C8": 1.51, "Ru1–N12": 2.15, "C7–N12": 1.41, "N12–C13": 1.47, "C17–N21": 1.47, "N21–C22": 1.35, "C22–C23": 1.5, "C22–N27": 1.39, "N27–C28": 1.47}, "bader_charge_e": -3.68, "bader_charges_e": {"Ru1": -0.95, "C2": 0.33, "N6": -1.22, "C7": 0.67, "C8": 0.03, "N12": -1.21, "C13": 0.32, "C17": 0.3, "N21": -1.3, "C22": 0.86, "C23": 0.02, "N27": -1.36, "C28": 0.3}, "work_function_eV": {"clean": 3.39, "with_it": 2.7}, "d_band_centre_of_the_bonded_atoms_when_clean_eV": -1.23, "largest_move_of_a_slab_atom_Å": 0.3, "wavenumbers_cm-1": "17i 52 68 75 81 93 97 102 109 132 132 158 172 179 208 215 218 230 239 245 254 273 283 331 336 340 395 409 415 450 469 491 514 553 576 595 735 751 861 916 944 976 991 1014 1017 1070 1072 1076 1087 1091 1097 1100 1100 1125 1130 1259 1263 1290 1335 1345 1351 1385 1390 1393 1401 1406 1418 1419 1419 1422 1429 1432 1435 1438 1449 1453 1457 2113 2872 2881 2885 2891 2893 2922 2932 2940 2940 2947 2948 2950 2952 2977 2981 3022 3054 3065"}}, "notes": ["Whatever has over nine atoms other than H is in a wider cell than the rest. Each energy is taken against its own cell's clean slab."], "run_times": ["a search for a fragment's poses with the learned potential PET-MAD (157 atoms): 1,442 s on 16 vCPUs (AMD EPYC).", "a search for a step's saddles with the learned potential PET-MAD (158 atoms): 6,140 s on 16 vCPUs (AMD EPYC).", "rev-vdW-DF2 search for a saddle and its ends in our DFT code, with the learned potential PET-MAD choosing the steps (158 atoms): 6,415 s on 16 vCPUs (Intel Xeon).", "rev-vdW-DF2 relaxation of a slab in our DFT code (126 atoms): 84 s on 16 vCPUs (AMD EPYC).", "rev-vdW-DF2 single point on a slab in our DFT code, with a search for lower electronic states, 3 runs (126 to 158 atoms): 52 to 474 s each on 16 vCPUs (AMD EPYC).", "r²SCAN+rVV10 single point on a slab in our DFT code, with a search for lower electronic states, 2 runs (126 to 158 atoms): 325 to 603 s each on 16 vCPUs (AMD EPYC, Intel Xeon).", "optB88-vdW single point on a slab in our DFT code, with a search for lower electronic states, 2 runs (126 to 158 atoms): 86 to 91 s each on 16 vCPUs (AMD EPYC).", "RPBE single point on a slab in our DFT code, with a search for lower electronic states, 2 runs (126 to 158 atoms): 63 to 75 s each on 16 vCPUs (AMD EPYC).", "searches for saddles and their ends with a learned potential, and not DFT (158 atoms): 13 s on one shared H100.", "rev-vdW-DF2 relaxation of a held top in our DFT code, with the learned potential PET-MAD choosing the steps (158 atoms): 256 s on 16 vCPUs (AMD EPYC).", "rev-vdW-DF2 force constants of an adsorbate by finite differences in our DFT code, 6 runs (158 atoms): 727 to 3,073 s each on 16 vCPUs (AMD EPYC, Intel Xeon)."]}